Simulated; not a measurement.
{"formula": "Mg3Si2", "space_group": "C2/c", "property": "relaxed structure and formation energy", "method": {"name": "r²SCAN", "program": "dft", "known_error": "On alloys and other crystals with few anions or none in our tests, it missed measured formation enthalpies by 0.05 eV per atom and volumes by 1.5% on average. Its competing phases and elements may have used any of our builds. Put on one zero, their energies agreed within 0.13 meV per atom in nine of ten, but about one magnetic run in fifty ended in another state."}, "notes": ["A learned potential took the relaxation's first steps, and DFT finished it. No distortion of lower symmetry was looked for, except any that an order of spins or orbitals brings, so the crystal may be unstable against one.", "The hull is built from a list of measured and predicted phases of these elements, in the same method. Most of those were relaxed by a learned potential and then loosely by DFT, which in a few left the potential's cell as it was.", "The states at the Fermi level are averaged over about 0.1 eV.", "A label such as Mg1 counts that element's sites, in the structure's order.", "The formation energy is relative to hcp Mg and diamond Si.", "The relaxed crystal is itself among the listed phases, one from the Materials Project."], "values": {"formation_energy_eV_per_atom": -0.037, "energy_above_hull_meV_per_atom": 146, "cohesive_energy_eV_per_atom": 2.93, "band_gap_eV": 0.0, "states_at_fermi_level_per_eV_per_atom": 0.22, "unenhanced_sommerfeld_coefficient_mJ_per_K2_per_mol_of_atoms": 0.52, "density_g_per_cm3": 2.25, "volume_Å3_per_atom": 19.09, "magnetic_order": "none", "dimensions_of_bonding": 3, "is_polar": false, "nearest_neighbours_Å": {"Si–Si": 2.46, "Mg–Si": 2.66}, "neighbours": {"Mg1": "6 Si (2 at 2.69, 2 at 2.91 and 2 at 3.24 Å) and 8 Mg at 3.07 to 3.49 Å", "Mg2": "5 Si at 2.66 to 2.99 Å and 8 Mg at 3.07 to 3.49 Å", "Si": "1 Si at 2.46 Å and 8 Mg at 2.66 to 3.24 Å [1 more Mg at 3.70 Å]"}, "lowest_mixture_of_other_formulas": [{"formula": "Mg2Si", "space_group": "Fm-3m", "share_of_atoms": 0.9, "formation_energy_eV_per_atom": -0.204, "structure_is_from": "the Materials Project"}, {"formula": "Si", "share_of_atoms": 0.1}], "energy_above_that_mixture_meV_per_atom": 146}, "structure": {"cell": {"a": 8.244, "b": 7.329, "c": 6.516, "beta": 104.12}, "sites": [["Mg", "4e", 0, 0.1407, 0.25], ["Mg", "8f", 0.185, 0.4571, 0.9816], ["Si", "8f", 0.1166, 0.2196, 0.6632]], "relaxed_in": "r²SCAN", "before_relaxation": {"source": "a calculated one from the Open Quantum Materials Database", "space_group": "C2/c", "cell": {"a": 8.047, "b": 7.366, "c": 6.635, "beta": 104.07}, "sites": [["Mg", "4e", 0, 0.1534, 0.25], ["Mg", "8f", 0.1863, 0.4556, 0.9817], ["Si", "8f", 0.118, 0.218, 0.6631]]}}, "notes_on_the_results": {"notes": ["Learned potentials relaxed some other structures of this formula and put them higher, and DFT didn't calculate them, so one may still be lower. The nearest are in space groups P2_1/c, C2/m and P-1, and are estimated to lie about 20, 20 and 25 meV per atom higher.", "No moments survive from a start with parallel spins.", "Its electrons could fill whole bands, but these overlap the next by at least 0.94 eV."]}, "run_times": {"relaxation_and_ground_state": ["The learned potential PET-MAD, first guess at the structure, which DFT may not use (10 atoms): 15 s on 4 vCPUs (Intel Xeon).", "r²SCAN single point, 2 runs (10 atoms): 11 s (45 k-points, spin-polarised) and 14 s (192 k-points, light settings) on 4 vCPUs (Intel Xeon).", "r²SCAN single point, 2 runs (10 atoms): 8 s (192 k-points, spin-polarised, light settings) and 11 s (486 k-points) on 16 vCPUs (Intel Xeon).", "r²SCAN relaxation, 2 runs (10 atoms, 7 steps): 12 s (196 k-points) and 25 s (486 k-points) on 16 vCPUs (Intel Xeon).", "r²SCAN single point with band energies (10 atoms, 245 k-points, bands at 320 k-points): 12 s on 16 vCPUs (Intel Xeon).", "Together these used 21 vCPU-minutes."]}}